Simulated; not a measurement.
{"formula": "C6H9O9P3", "space_group": "P-1", "property": "effective masses", "method": {"name": "r²SCAN+rVV10 without spin–orbit coupling or phonons, as the bare bands' conductivity masses, averaged over each edge's carriers at 300 K", "program": "The DFT code and BoltzTraP2 26.3.1"}, "notes": ["A carrier's mass is the harmonic mean over directions.", "The distance to the next band is the least at one k-point, among the states within 0.1 eV of the edge.", "Values are capped at 50 mₑ. A heavier mass is only rough, and the interpolation's noise can make it far too light.", "Coordinates of k are in the reciprocal axes of the conventional cell.", "The remaining notes are on the crystal's structure and ground state.", "In a crystal of molecules, the gap in r²SCAN+rVV10 was typically 35 to 45% narrower than by G₀W₀ in our tests."], "caution": "Some of these results are doubtful; see the notes after them.", "values": {"electron_mass_mₑ": 3.0, "electron_masses_by_direction_mₑ": {"at 12° from [1−1−1]": 1.7, "at 12° from [111]": 2.5, "at 6° from [01−1]": 44}, "electron_density_of_states_mass_mₑ": 4.2, "effective_density_of_conduction_states_at_300_K_per_cm3": 2.2e+20, "conduction_bottom_at": "zone-boundary point k = (0, 0.5, 0)", "distance_to_the_next_conduction_band_eV": 0.01, "hole_mass_mₑ": 7.2, "hole_masses_by_direction_mₑ": {"at 11° from a": 2.9, "along [111]": 14, "at 6° from [01−1]": "over 50"}, "hole_density_of_states_mass_mₑ": 11, "effective_density_of_valence_states_at_300_K_per_cm3": 9.7e+20, "valence_top_at": "Γ", "distance_to_the_next_valence_band_eV": 0.01}, "structure": {"cell": {"a": 7.498, "b": 9.263, "c": 9.553, "alpha": 109.53, "beta": 103.07, "gamma": 110.92}, "sites": [["C", "2i", 0.1685, 0.3933, 0.3513], ["C", "2i", 0.1799, 0.3176, 0.4553], ["C", "2i", 0.2403, 0.5718, 0.414], ["C", "2i", 0.2579, 0.4198, 0.6213], ["C", "2i", 0.3226, 0.6753, 0.581], ["C", "2i", 0.3268, 0.5984, 0.6836], ["H", "2i", 0.0756, 0.375, -0.02], ["H", "2i", 0.1245, 0.1786, 0.4057], ["H", "2i", 0.1861, 0.0917, 0.0179], ["H", "2i", 0.192, 0.0577, 0.6239], ["H", "2i", 0.2307, 0.6295, 0.3325], ["H", "2i", 0.322, 0.9441, 0.8623], ["H", "2i", 0.3195, -0.0141, 0.4112], ["H", "2i", 0.3844, 0.6774, 0.8127], ["H", "2i", 0.3979, 0.5641, 0.0707], ["P", "2i", 0.0587, 0.2536, 0.1389], ["P", "2i", 0.2809, 0.3315, 0.761], ["P", "2i", 0.4298, 0.9067, 0.6627], ["O", "2i", 0.0032, 0.3575, 0.054], ["O", "2i", 0.1262, 0.9106, 0.8986], ["O", "2i", 0.129, 0.1337, 0.6683], ["O", "2i", 0.2304, 0.217, 0.0947], ["O", "2i", 0.2358, 0.425, 0.8989], ["O", "2i", 0.2965, 0.9492, 0.5564], ["O", "2i", 0.3413, 0.0169, 0.3226], ["O", "2i", 0.4531, 0.9792, 0.8406], ["O", "2i", 0.4958, 0.6493, 0.1866]], "relaxed_in": "r²SCAN+rVV10", "starting_structure": "a measured one from the Crystallography Open Database"}, "ground_state": {"method": "r²SCAN+rVV10", "program": "dft", "energy_above_hull_meV_per_atom": 86, "magnetic_order": "none"}, "notes_on_the_results": {"notes": ["Holes, whose edge lies at Γ: 2.94 mₑ at 11° from a, 14.1 along [111] and 360 at 6° from [01−1], with a harmonic mean of 7.24. Their density-of-states mass, with all bands and valleys, is 11.4 mₑ. At the edge's own wavevector, the next band lies 0.04 eV lower. Among the states within 0.1 eV of the edge, that vertical distance falls to about 0.01 eV."], "on_the_method": {"known_error": "We have no test on crystals of molecules or on bands as narrow as its holes', whose masses depend strongly on the functional, and whose real carriers often hop as small polarons."}}, "run_times": {"this_property": ["r²SCAN+rVV10 single point with band energies, 5 runs (54 atoms, 3×3×3 k-mesh): from 23 s (bands at 62 k-points) to 58 s (bands at 292 k-points) on 16 vCPUs, summing to 3.4 min.", "BoltzTraP2, band interpolation and Boltzmann transport (54 atoms, 7 bands, 434 irreducible k-points): 4 s on 4 vCPUs (AMD EPYC).", "Together these used 54 vCPU-minutes."]}}